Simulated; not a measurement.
{"step": "Mo(NH)F4* → Mo(NH)F3* + F*", "face": "β-Mo₂N(001)", "about": "Part of a network of reactions for the thermal atomic layer deposition of Mo2N on itself. The slab was cut from the crystal at rev-vdW-DF2's lattice (a = 4.244, c = 7.987 Å), and is 10.3 Å thick, with its lowest 67% of atoms held and Mo and N outermost. In rev-vdW-DF2 it had the lowest surface energy of 12 endings with the film's own formula, of 8 low-index faces that aren't polar, each in its smallest cell. In rev-vdW-DF2's tests of this slab with Cl, CO and an adatom, a finer k-mesh than the energies' moved an energy of adsorption by up to 0.03 eV (1.3%), a wider cell (where the site was the same) by 0.01 eV (0.4%), and more held layers by 0.01 eV (0.6%), where the percentages are of those energies' mean size. In rev-vdW-DF2 3.5% of the bulk crystal's phonon modes are imaginary, down to 125i cm⁻¹, so it may distort, though this slab didn't. By that functional's static energies this ending would take up more N wherever the film is stable, so a lone fragment here binds to a face that would probably be partly covered. Vibrations are taken on a rigid slab, so by the reduced mass the stretch of a bond to one of its N, other than H's, can be a quarter or more too low. The film is taken to be this form of the crystal, though it may grow in another, or be amorphous.", "method": "Plane-wave PAW DFT in our DFT code. rev-vdW-DF2 made the structures and vibrations, from starts that learned potentials proposed, and r²SCAN+rVV10, optB88-vdW and RPBE are single points on those structures. optB88-vdW is close kin to rev-vdW-DF2, so their agreement shows little, and RPBE has no dispersion, so it binds large fragments too weakly. A star marks what is adsorbed. Each fragment is alone in its cell on a clean face, where a film that grows is crowded and rough. Energies are electronic, with no zero-point energy unless they say so. The slab is Mo72N36, with its lowest 72 atoms held, in a cell of 1.08 nm² by 27.5 Å, with a dipole correction. Its k-mesh is 2×2 shifted for structures and 3×3 shifted for energies, which are extrapolated from a Gaussian smearing of 0.2 eV. Each energy had a search for lower electronic states. rev-vdW-DF2's also tested for a magnet, and the other methods have spin only where it found one. Wavenumbers are with the slab held still, so by the reduced mass the stretch of a bond to one of its atoms is too low, by up to about half where that atom is much the lighter. Reactants and products are each at their lowest found, and apart, from runs that aren't among those timed here. Atoms count as bonded within 1.22 times the sum of their covalent radii plus 0.1 Å, and hollows of different stacking aren't told apart.", "search": "The learned potential PET-MAD began 18 scans and 40 guesses with the bonds half made, and refined the lowest, which it also tried at 24 other places. Another learned potential climbed from 32 copies of the lowest tops. DFT tried 3 of the lowest paths, and a lower one may exist. Moves between sites and conformers are taken to be faster than the step. One calculator jumped between all these structures, which is the likely cause of any warning on its trajectory's energy.", "known_errors": ["Against 15 barriers of small molecules on Ru, Rh, Ir and NiAl, derived from measurements (three are those of functionals that match molecular beams, one of them RPBE), the mean absolute error was 0.41 eV (46% of the mean size) in rev-vdW-DF2, 0.50 (55%) in r²SCAN+rVV10, 0.35 (39%) in optB88-vdW and 0.16 (18%) in RPBE. On average rev-vdW-DF2 put the 7 from the gas 0.56 eV (77%) too low, the 5 splittings on the surface 0.29 eV (31%) too low and the 3 recombinations 0.28 eV (22%) too high. In rev-vdW-DF2, 29 differences between them of over 0.2 eV (0.87 on average) were 58% off, and 86% had the right sign. So rev-vdW-DF2 missed our pass mark (0.2 eV and 25%, with differences under 50% off and 85% right in sign). RPBE met it. Trends between faces are barely tested. No measured case had a halogen, a precursor or a large ligand, or was on Mo or a silicide.", "In all 26 whole reactions that were checked against tabulated enthalpies (of metal halides, carbonyls and RuO₄), all four methods put the way from the gaseous precursor to the film too far uphill, by a mean 1.6 to 1.9 eV a molecule (47% to 57% of the mean size). Their spread doesn't show this error, and how it's shared among the steps is unknown.", "A random 162 steps were searched again on PET-MAD alone, about three times as hard and from another seed. In rev-vdW-DF2 its top was over 0.1 eV lower (about 14% of a typical barrier) in 24, and that much higher in 11. Only 10 of the lower ones were converged saddles that lead to the products, and those were at most 0.5 eV lower.", "As a test of the program alone, VASP made r²SCAN+rVV10 single points on the same structures for 1099 steps of smaller fragments without spin. Its barriers differed from our DFT code's by a mean 0.004 eV (0.6% of their mean size), and by at most 0.03."], "outcome": "The top is a saddle that was converged on DFT's forces, with a negative curvature along its mode. DFT relaxations from its two sides gave the structures before and after it. Those could stop at 0.05 eV/Å, so either may be a shelf and no true minimum.", "top_above_the_reactants_eV": {"rev-vdW-DF2": 0.62, "r²SCAN+rVV10": 0.7, "optB88-vdW": 0.59, "RPBE": 0.56, "range": "0.14 eV, 23% of their mean size (0.11 eV without RPBE)"}, "reaction_energy_eV": {"rev-vdW-DF2": -0.39, "r²SCAN+rVV10": -0.41, "optB88-vdW": -0.43, "RPBE": -0.35, "range": "0.08 eV, 20% of their mean size (0.04 eV without RPBE)", "signs": "agree"}, "rates": {"about": "By transition-state theory, at kT/h over the highest in free energy of the top and the two sides, with no tunnelling, diffusion or count of equivalent paths. Where two fragments meet, a constant is per site, and is to be multiplied by both coverages. The adsorbate's atoms vibrate harmonically on a rigid slab, with imaginary modes and those under 50 cm⁻¹ raised to that, which understates the entropy of what is loosely bound.", "°C": [200, 300, 400], "forward": {"rev-vdW-DF2_zero_point_change_to_the_top_eV": -0.04, "rev-vdW-DF2_prefactor_over_the_top_at_300_°C_per_s": "1.2e+13", "log10_rate_constant_per_s": {"rev-vdW-DF2": [6.8, 7.9, 8.7], "r²SCAN+rVV10": [6.0, 7.3, 8.2], "optB88-vdW": [7.1, 8.2, 9.0], "RPBE": [7.5, 8.5, 9.2], "range": [1.5, 1.2, 1.0], "range_without_RPBE": [1.1, 0.9, 0.8]}}, "backward": {"rev-vdW-DF2_zero_point_change_to_the_top_eV": -0.01, "rev-vdW-DF2_prefactor_over_the_top_at_300_°C_per_s": "6.9e+12", "log10_rate_constant_per_s": {"rev-vdW-DF2": [2.1, 4.0, 5.3], "r²SCAN+rVV10": [1.2, 3.3, 4.7], "optB88-vdW": [2.1, 4.0, 5.3], "RPBE": [3.3, 5.0, 6.2], "range": [2.1, 1.7, 1.5], "range_without_RPBE": [0.9, 0.7, 0.6]}}}, "in_rev-vdW-DF2": {"apart": {"Mo(NH)F4*": "Mo to 4 Mo; F to 1 Mo (×3); N to 1 Mo", "Mo(NH)F3*": "Mo to 4 Mo; F to 1 Mo (×3); N to 1 Mo", "F*": "F to 1 Mo"}, "along_the_path": {"before": {"eV_against_the_top_on_the_structures_mesh": -0.62, "parting_Mo1–F2_Å": 2.13, "bonded": "Mo to 4 Mo; F to 1 Mo (×3); N to 1 Mo"}, "top": {"eV_against_the_top_on_the_structures_mesh": 0.0, "parting_Mo1–F2_Å": 3.33, "bonded": "Mo to 4 Mo; F to 1 Mo (×3); N to 1 Mo"}, "after": {"eV_against_the_top_on_the_structures_mesh": -1.05, "parting_Mo1–F2_Å": 4.88, "bonded": "Mo to 4 Mo; F to 1 Mo (×4); N to 1 Mo"}}, "at_the_top": {"bonds_to_the_slab_Å": {"Mo1–Mo(s)": [2.81, 2.83, 2.91, 3.02], "F2–Mo(s)": [2.0], "F4–Mo(s)": [2.1], "F5–Mo(s)": [2.1], "N6–Mo(s)": [2.04]}, "own_bonds_Å": {"Mo1–F3": 1.88, "Mo1–F4": 2.06, "Mo1–F5": 2.05, "Mo1–N6": 1.84, "N6–H7": 1.03}, "bader_charge_e": -1.72, "bader_charges_e": {"Mo1": 1.64, "F2": -0.69, "F3": -0.6, "F4": -0.68, "F5": -0.68, "N6": -1.11, "H7": 0.39}, "work_function_eV": {"clean": 4.15, "with_it": 4.75}, "d_band_centre_of_the_bonded_atoms_when_clean_eV": -0.3, "largest_move_of_a_slab_atom_Å": 0.18, "wavenumbers_cm-1": "62i 87 106 116 149 158 195 208 217 273 338 356 436 455 459 468 482 625 733 780 3381", "structure_Å": "Mo1 0.00 0.00 1.80; F2 -2.18 -2.50 1.46; F3 -0.86 -0.84 3.24; F4 -1.53 1.37 1.91; F5 1.36 -1.53 1.90; N6 1.30 1.30 1.74; H7 1.75 1.80 2.51; Mo(s) 1.43 1.43 -0.29; Mo(s) -1.57 -1.60 -0.22; Mo(s) -1.52 1.28 -0.19; Mo(s) 1.33 -1.49 -0.20"}}, "run_times": ["a search for a fragment's poses with the learned potential PET-MAD (115 atoms): 954 s on 16 vCPUs (AMD EPYC).", "a search for a step's saddles with the learned potential PET-MAD (115 atoms): 1,019 s on 16 vCPUs (AMD EPYC).", "rev-vdW-DF2 search for a saddle and its ends in our DFT code, with the learned potential PET-MAD choosing the steps, 2 runs (115 atoms): 750 to 2,250 s each on 16 vCPUs (AMD EPYC).", "rev-vdW-DF2 relaxation of a slab in our DFT code (108 atoms): 56 s on 16 vCPUs (AMD EPYC).", "rev-vdW-DF2 single point on a slab in our DFT code, with a search for lower electronic states, 3 runs (108 to 115 atoms): 31 to 1,487 s each on 16 vCPUs (AMD EPYC, Intel Xeon).", "r²SCAN+rVV10 single point on a slab in our DFT code, with a search for lower electronic states, 2 runs (108 to 115 atoms): 227 to 287 s each on 16 vCPUs (AMD EPYC, Intel Xeon).", "optB88-vdW single point on a slab in our DFT code, with a search for lower electronic states, 2 runs (108 to 115 atoms): 95 to 100 s each on 16 vCPUs (AMD EPYC, Intel Xeon).", "RPBE single point on a slab in our DFT code, with a search for lower electronic states, 2 runs (108 to 115 atoms): 88 to 122 s each on 16 vCPUs (AMD EPYC, Intel Xeon).", "searches for saddles and their ends with a learned potential, and not DFT (115 atoms): 29 s on one shared H100.", "rev-vdW-DF2 force constants of an adsorbate by finite differences in our DFT code, 2 runs (115 atoms): 607 to 834 s each on 16 vCPUs (AMD EPYC, Intel Xeon)."]}